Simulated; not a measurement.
{"formula": "RaGeO3", "space_group": "P2_12_12_1", "property": "relaxed structure and formation energy", "method": {"name": "r²SCAN", "program": "dft", "known_error": "On oxides and halides in our tests, it missed measured formation enthalpies by 0.07 eV per atom and volumes by 1% on average."}, "notes": ["A learned potential took the relaxation's first steps, and DFT finished it. No distortion of lower symmetry was looked for, except any that an order of spins or orbitals brings, so the crystal may be unstable against one.", "The values with spin–orbit coupling rest on a further run, with no atom moved. All the others leave it out.", "The hull is built from a list of measured and predicted phases of these elements, in the same method. Most of those were relaxed by a learned potential and then loosely by DFT, which in a few left the potential's cell as it was.", "A label such as O1 counts that element's sites, in the structure's order.", "The formation energy is relative to bcc Ra, diamond Ge and O₂ molecules.", "Nearly all the compounds of Ra from which the hull is built are copies of like elements' compounds, so a missing competing phase is likelier than usual.", "Radium has no stable isotope, so this crystal is radioactive.", "The gap in r²SCAN is typically 20 to 30% too narrow, by our tests."], "values": {"formation_energy_eV_per_atom": -2.432, "energy_above_hull_meV_per_atom": 5, "cohesive_energy_eV_per_atom": 5.2, "band_gap_eV": 4.02, "gap_is_direct": false, "least_direct_gap_eV": 4.1, "density_g_per_cm3": 6.34, "volume_Å3_per_atom": 18.15, "magnetic_order": "none", "formation_energy_with_spin_orbit_eV_per_atom": -2.43, "band_gap_with_spin_orbit_eV": 3.98, "least_direct_gap_with_spin_orbit_eV": 4.04, "dimensions_of_bonding": 3, "is_polar": false, "nearest_neighbours_Å": {"Ge–O": 1.72, "Ra–O": 2.73}, "neighbours": {"Ra": "8 O at 2.73 to 3.34 Å [2 more O at 3.88 to 3.97 Å]", "Ge": "4 O (2 at 1.72, 1 at 1.80 and 1 at 1.81 Å) [GeO₄ tetrahedron, angles 98 to 121°]", "O1": "2 Ge at 1.80 and 1.81 Å (120° apart) and 2 Ra at 3.03 and 3.34 Å", "O2": "1 Ge at 1.72 Å and 3 Ra (1 at 2.74, 1 at 2.91 and 1 at 3.03 Å)", "O3": "1 Ge at 1.72 Å and 3 Ra (1 at 2.73, 1 at 2.83 and 1 at 3.08 Å)"}, "shortest_distances_of_other_pairs_Å": {"Ge–Ge": 3.13, "Ra–Ge": 3.61}, "lowest_mixture_of_other_formulas": [{"formula": "Ra2GeO4", "space_group": "P2_1/c", "share_of_atoms": 0.6, "formation_energy_eV_per_atom": -2.623, "structure_is_by_analogy": true}, {"formula": "RaGe4O9", "space_group": "P321", "share_of_atoms": 0.4, "formation_energy_eV_per_atom": -2.081, "structure_is_by_analogy": true}], "energy_above_that_mixture_meV_per_atom": -25}, "structure": {"cell": {"a": 4.729, "b": 5.856, "c": 13.112}, "sites": [["Ra", "4a", 0.227, 0.1858, 0.3594], ["Ge", "4a", 0.1754, 0.8033, 0.5745], ["O", "4a", 0.2005, 0.2861, 0.951], ["O", "4a", 0.2427, 0.6124, 0.6713], ["O", "4a", 0.2396, 0.091, 0.5905]], "relaxed_in": "r²SCAN", "before_relaxation": {"source": "a guess, made by putting other elements into another crystal's structure, with its cell estimated from like compounds, by learned potentials and a fit to DFT's volumes", "space_group": "P2_12_12_1", "cell": {"a": 4.745, "b": 5.898, "c": 13.182}, "sites": [["Ra", "4a", 0.2214, 0.187, 0.3552], ["Ge", "4a", 0.1685, 0.7987, 0.5751], ["O", "4a", 0.2097, 0.2882, 0.9505], ["O", "4a", 0.234, 0.6026, 0.6707], ["O", "4a", 0.2367, 0.0847, 0.5948]]}}, "notes_on_the_results": {"notes": ["Through its 8 O, Ra shares edges with 4 Ra and 3 Ge, and corners with 6 Ra and 4 Ge. Through its 4 O, Ge shares edges with 3 Ra, and corners with 4 Ra and 2 Ge (Ge–O–Ge 120°).", "The crystal lies 5 meV per atom above another structure of this formula, one built by analogy with a form of BaGeO₃, in space group C2/c. That structure has a formation energy of −2.437 eV per atom and 19.5 Å³ per atom, and is listed with 30 atoms in its primitive cell. On its own mesh of k-points, that structure's gap is 4.0 eV in r²SCAN.", "The relaxed crystal is itself among the listed phases, one built by analogy with a form of BaGeO₃.", "No moments survive from a start with parallel spins.", "The band gap is indirect, from a point near k = (0.45, 0, 0.39) to Γ. The least direct gap lies at Γ. Here k is in the reciprocal axes of the conventional cell."]}, "run_times": {"relaxation_and_ground_state": ["The learned potential PET-MAD, first guess at the structure, which DFT may not use (20 atoms): 16 s on 4 vCPUs (AMD EPYC).", "r²SCAN single point, 3 runs (20 atoms): from 27 s (18 k-points) to 96 s (24 k-points, spin-polarised) on 4 vCPUs (Intel Xeon), summing to 3.5 min.", "r²SCAN relaxation (20 atoms, 24 k-points, 9 steps): 3.6 min on 4 vCPUs (Intel Xeon).", "r²SCAN single point with band energies (20 atoms, 24 k-points, bands at 70 k-points): 2.3 min on 16 vCPUs (Intel Xeon).", "r²SCAN single point with band energies (20 atoms, 24 k-points, bands at 21 k-points): 71 s on 4 vCPUs (Intel Xeon).", "r²SCAN+SOC single point with band energies (20 atoms, 18 k-points, bands at 14 k-points): 1.7 min on 16 vCPUs (Intel Xeon).", "Together these used 98 vCPU-minutes."]}}